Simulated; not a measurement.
{"formula": "Gd0.625Y0.375TaO4", "space_group": "C2/c", "property": "random alloy", "of": {"alloy": "Gd1-xYxTaO4", "x": 0.375}, "method": {"name": "r²SCAN on a special quasirandom cell of 96 atoms, at 0 K and without the entropy of mixing; the gap is HSE06's without spin–orbit coupling, from that cell's highest filled level to its lowest empty one", "program": "The DFT code, and icet 4.0 for the arrangement"}, "notes": ["The gap is that of one small arrangement, whose outermost levels may lie on a few atoms, so it can differ in a larger cell.", "In our tests two codes' mixing energies differed by up to 1.3 meV per atom, which here would be 0.03 eV in the interaction parameter.", "r²SCAN can choose the wrong magnetic order for an end member, or give one to a crystal that really has none.", "The distances are means over each shared site's 8 nearest atoms.", "Our list of phases has no other structure of this formula, so none was compared."], "values": {"band_gap_eV": 5.73, "mixing_energy_meV_per_atom": 0.7, "interaction_parameter_eV_per_shared_site": 0.017, "formation_energy_eV_per_atom": -3.526, "net_spin_moment_μB_per_atom": 0.0, "mean_sizes_of_spin_moments_in_atomic_spheres_μB": {"Gd": 6.87}, "density_g_per_cm3": 8.34, "volume_Å3_per_atom": 12.5, "volume_above_vegards_law_percent": 0.0, "mean_nearest_neighbour_distances_Å": {"Gd–O": 2.39, "Y–O": 2.37}}, "structure": {"cell": {"a": 7.028, "b": 11.042, "c": 5.077, "beta": 130.44}, "sites": [[{"Gd": 0.625, "Y": 0.375}, "4e", 0, 0.1317, 0.25], ["Ta", "4e", 0, 0.601, 0.25], ["O", "8f", 0.1556, 0.2912, 0.6606], ["O", "8f", 0.2404, 0.4685, 0.2092]], "relaxed_in": "r²SCAN", "starting_structure": "one between the relaxed GdTaO4 and YTaO4, both begun in the structure of GdTaO4, which is a calculated one from the Materials Project"}, "ground_state": {"method": "r²SCAN", "program": "dft", "energy_above_hull_meV_per_atom": 5}, "notes_on_the_results": {"notes": ["Among measured and predicted phases the hull is of GdTaO4 (P2/c) and YTaO4 (P2/c), and lies 4 meV per atom below the end members in this structure, from which the mixing energy is taken.", "The cell's spins were started in the antiferromagnetic order that was found for GdTaO4. No other start was tried, so a lower state may exist, and a real alloy's spins may be disordered. The mixing energy is taken from each end member's own lowest state, which for YTaO4 has no moments.", "The search for the arrangement kept half of the Y atoms on the sites of each direction of spin, as a random alloy has them on average. The cell is partly ordered, since its pairs' correlations miss a random alloy's by up to 0.56, so its mixing energy may differ from a random alloy's.", "The structure is the supercell's average, in GdTaO4's symmetry, and the atoms lie up to 0.03 Å from its sites. A learned potential took the relaxation's first steps, and DFT finished it.", "The formation energy is relative to ferromagnetic hcp Gd, hcp Y (ferromagnetic in r²SCAN, unlike the real metal; the moments lower it by about 40 meV per atom), bcc Ta and O₂ molecules."], "on_the_method": {"known_error": "In our tests on 35 oxides of early transition metals to which it gave over 4 eV, HSE06's gap was always wider than the measured one, mostly an edge of absorption, by 1.0 eV on average."}}, "run_times": {"this_property": ["r²SCAN single point, 10 runs: from 6 s (12 atoms, 60 k-points, spin-polarised) to 31 s (12 atoms, 288 k-points, spin-polarised) on 4 vCPUs (AMD EPYC), summing to 2.5 min.", "r²SCAN single point, 8 runs (spin-polarised): from 7 s (24 atoms, 30 k-points, light settings) to 5.3 min (96 atoms, 48 k-points) on 16 vCPUs, summing to 6.2 min.", "r²SCAN relaxation, 2 runs (12 atoms, 6 steps): 13 s (75 k-points) and 34 s (60 k-points, spin-polarised) on 4 vCPUs.", "r²SCAN relaxation (96 atoms, 8 k-points, spin-polarised, 4 steps): 99 s on 16 vCPUs (Intel Xeon).", "r²SCAN single point with band energies, 6 runs (12 atoms): from 8 s (75 k-points, bands at 27 k-points) to 1.9 min (288 k-points, bands at 27 k-points, spin-polarised) on 4 vCPUs, summing to 4.0 min.", "r²SCAN single point with band energies, 3 runs: from 10 s (12 atoms, 75 k-points, bands at 110 k-points) to 23 min (96 atoms, 48 k-points, bands at 22 k-points, spin-polarised) on 16 vCPUs, summing to 39 min.", "r²SCAN+SOC single point with band energies (12 atoms, 45 k-points, bands at 13 k-points): 3.8 min on 4 vCPUs (Intel Xeon 6975P-C).", "The learned potential PET-MAD, first guess at the structure, which DFT may not use (12 atoms): 16 s on 4 vCPUs (Intel Xeon).", "The learned potential PET-OMat, relaxations of the shaken end members, with the choice of their supercell (96 atoms): 29 s on 4 vCPUs (Intel Xeon).", "icet and the learned potential PET-OMat, search for a special quasirandom structure, and its relaxation to start DFT from, 2 runs (96 atoms): 28 to 42 s each on 4 vCPUs.", "HSE06 single point with band energies (96 atoms, 4 k-points, bands at 1 k-point, spin-polarised): 7.8 min on 32 vCPUs (Intel Xeon).", "Together these used 17 vCPU-hours.", "Of these, the runs added for a random alloy's supercell (methods run: r²SCAN, a learned potential, HSE06) used 17 vCPU-hours.", "A calculation may also rest on runs that weren't added for it.", "Its runs, timed or not, include those on its pure end members."]}}